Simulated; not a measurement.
{"formula": "RhIrAl2", "space_group": "P4/mmm", "property": "orbital make-up of the electronic states", "method": {"name": "r²SCAN, with Löwdin's projections of the states", "program": "our DFT code", "known_error": "In our tests on 61 crystals, our DFT code and VASP agreed within 0.05 eV on a centre and 1 point on a share nine times in ten, but another choice of orbitals often changes a share by 10 to 60% of itself, and typically moves a centre by 0.1 eV, or by 0.3 for an early metal's d and 0.7 for a metal's p."}, "notes": ["Our DFT code projects the states on free atoms' orbitals, made orthogonal by Löwdin's method, and our own script averages over energy, so counts and shares are approximate.", "A shell's centre is the mean energy of the middle 80% of its filled states, over all its element's atoms, and its marks are the means around their 10% and 90% points. Its count includes its share of the bonds, so a formally empty shell has one too.", "Energies are from the Fermi level, and states are counted down to −12 eV, or −17 for Al 3p. A shell may have gaps between its marks, so its centre is a mean and needn't be a level. Weight in a distant band can pull a mark far out, and the centre too.", "Densities of states are of both spins, and are converged to about 5%, except beside narrow peaks and in dips. Those at the Fermi level are averaged over about 0.1 eV, so beside a steep edge they take in its tail.", "The rest of the states lies in shells that aren't named, such as most elements' outer s, or in no orbital, as between the atoms. Most metals' empty p shells aren't projected on, so their neighbours' counts and shares take in part of that weight.", "These states are calculated without spin–orbit coupling, which would split Ir 5d."], "values": {"filled_shells": {"Rh 4d": {"electrons_per_atom": 8.5, "centre_eV": -3.69, "lower_mark_eV": -6.2, "upper_mark_eV": -2.0}, "Ir 5d": {"electrons_per_atom": 8.2, "centre_eV": -4.09, "lower_mark_eV": -6.8, "upper_mark_eV": -2.1}, "Al 3p": {"electrons_per_atom": 2.1, "centre_eV": -5.31, "lower_mark_eV": -9.0, "upper_mark_eV": -2.1}}, "states_at_the_fermi_level_per_eV_per_atom": 0.26, "mean_states_per_eV_per_atom_in_ranges_from_the_fermi_level": {"−1.5 to 0 eV": 0.16, "−0.3 to 0 eV": 0.17, "0 to 0.3 eV": 0.34, "0 to 1.5 eV": 0.42}, "shares_at_the_fermi_level_percent": {"Rh 4d": 41, "Ir 5d": 29, "Al 3p": 22, "the rest": 9}, "states_at_the_fermi_level_per_eV_per_atom_of_its_element": {"Rh 4d": 0.42, "Ir 5d": 0.3, "Al 3p": 0.11}}, "structure": {"cell": {"a": 2.983, "c": 5.978}, "sites": [["Rh", "1a", 0, 0, 0], ["Ir", "1b", 0, 0, 0.5], ["Al", "2h", 0.5, 0.5, 0.2473]], "relaxed_in": "r²SCAN", "starting_structure": "a calculated one from the Open Quantum Materials Database"}, "ground_state": {"method": "r²SCAN", "program": "our DFT code", "energy_above_hull_meV_per_atom": 0, "magnetic_order": "none"}, "notes_on_the_results": {"notes": ["Within 1.5 eV of the Fermi level the density of states, per eV and atom and averaged over about 0.1 eV, is highest (0.65) at +0.55 eV. It stays above half of that from +0.12 to +1.28 eV. Within 1.5 eV of the Fermi level it is lowest (0.10) at −0.45 eV."]}, "run_times": {"this_property": ["Our DFT code, r²SCAN single point with density of states (4 atoms, 864 k-points, 5,324-point k-mesh for the density of states): 21 s on 4 vCPUs (Intel Xeon)."]}}